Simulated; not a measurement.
{"formula": "Mo4ZnAlC2", "space_group": "P-6m2", "property": "optical response and colour of a metal", "method": {"name": "r²SCAN", "program": "dft", "known_error": "In our tests on 21 metals, its reflectance near 633 nm missed the measured one by 4 percentage points in the median, but by 19 to 28 in copper, TiN and AuAl₂, and in an earlier test by 38 in VN."}, "notes": ["The spectrum is that of independent particles, without local fields or spin–orbit coupling. The free electrons' damping isn't calculated, but taken as 0.1 eV. The transitions between bands are smeared by 0.1 eV, and their lifetimes, which would smooth peaks and dips, are left out.", "A reflectance is a flat surface's at normal incidence, and the colour is that of its mirror reflection in daylight. They and ε are means over polarisations. The film is free-standing and has that mean ε, and the sunlight is AM1.5G. The sphere is far smaller than the wavelength, and a value for a range is a mean over photon energy. The dip is the lowest clear local minimum from 390 to 750 nm, and its place is only rough.", "The lowest plasmon is taken as the first energy at which ε₁ rises through zero with an ε₂ under 2, or under 5 if that zero is sharp. The strongest peak of energy loss can lie far higher. Over 8 eV ε₁ often grazes zero, so the plasmon can be many eV wide, and another zero could have counted. Its energy hasn't been tested against measurement."], "values": {"unscreened_plasma_energy_of_free_electrons_eV": 4.63, "least_unscreened_plasma_energy_over_polarisations_eV": 2.4, "polarisation_of_plasmon_and_onset": "across c", "lowest_plasmon_eV": 20.37, "interband_onset_eV": null, "reflectance_percent": {"450 nm": 44, "550 nm": 46, "633 nm": 55, "650 nm": 56}, "permittivity_at_633_nm": {"ε1": 0.17, "ε2": 17}, "dip_in_reflectance": {"wavelength_nm": 500, "reflectance_percent": 43}, "interband_ε2": {"0.5 eV": 30, "0.75 eV": 31, "1 eV": 23, "1.25 eV": 28, "1.5 eV": 30, "2 eV": 16, "3 eV": 16, "5 eV": 7.7}, "colour_CIELAB": {"L*": 74, "a*": 5, "b*": 4, "C*": 7}, "sunlight_absorbed_by_an_opaque_piece_percent": 45, "daylight_through_a_10_nm_film_percent": 29, "width_of_hyperbolic_range_eV": 0.0, "absorption_of_a_small_sphere_in_water_um2_per_um3": {"400 to 700 nm": 13, "700 to 1350 nm": 4.5}, "mean_interband_ε2_from_800_to_2500_nm": 28}, "structure": {"cell": {"a": 3.024, "c": 13.348}, "sites": [["Mo", "2g", 0, 0, 0.3388], ["Mo", "2h", "1/3", "2/3", 0.1622], ["Zn", "1a", 0, 0, 0], ["Al", "1d", "1/3", "2/3", 0.5], ["C", "2i", "2/3", "1/3", 0.2491]], "relaxed_in": "r²SCAN", "starting_structure": "a calculated one from the Open Quantum Materials Database"}, "ground_state": {"method": "r²SCAN", "program": "dft", "energy_above_hull_meV_per_atom": 97, "magnetic_order": "none"}, "notes_on_the_results": {"notes": ["The free electrons' plasma energy is 4.63 eV (5.4 across c and 2.4 along c). The plasmon is given for light polarised across c, where the crystal conducts best. That polarisation's ε₁ first rises through zero at 1.10 eV, but with an ε₂ of 28 that is too damped to count as a plasmon. The lowest zero that is sharp, or has little loss, is the plasmon at 20.37 eV.", "Up to 8 eV, the mean ε₂ of the transitions between bands has local peaks of 31 at 1.4 eV, 21 at 3.3 eV and 14 at 6.4 eV. For light polarised across c, the ε₂ of the transitions between bands is already over 1 at 0.3 eV, the lowest energy that is looked at, so no onset is given. A clear window, in which it stays under 1 just above the plasmon, is looked for only where the plasmon lies under 5 eV.", "At 633 nm, by axis, ε is −6.4 + 16i across c and 13 + 18i along c. Depending on the polarisation, it reflects 59% across c and 47% along c, a contrast of 13 points by the unrounded values.", "Between 0.5 and 5 eV, a small sphere of it in water absorbs with its most prominent peak at 4.92 eV, where its cross-section for each volume is 54 μm² per μm³ and ε is −1.5 + 8.1i for the polarisation that absorbs most. The sphere's plasmon needs ε₁ near −3.5 and a small ε₂.", "From 4.14 eV to 5.03 eV, ε₁ is negative for one polarisation and positive for another, and that is the widest of several such stretches. But to count as hyperbolic it has to be larger in size than ε₂ in both, and no such range is 0.05 eV wide. Within that stretch it comes nearest at 4.85 eV, where ε is −2.3 + 8.9i across c and 2.2 + 8.7i along c."]}, "run_times": {"this_property": ["r²SCAN single point with independent-particle optics (8 atoms, 784 k-points, 97 bands, k·p interpolation between the k-points): 97 s on 4 vCPUs (AMD EPYC)."]}}